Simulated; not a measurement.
{"formula": "NpFe2Ge2", "space_group": "C2/m", "property": "plasma frequency and Fermi velocity", "method": {"name": "r²SCAN", "program": "The DFT code and BoltzTraP2 26.3.1", "known_error": "In our tests on 28 metals, its plasma frequencies missed the measured ones by 13% in the median and were mostly too high, most of all in the magnets Fe and FeSn, at 1.7 and 2.6 times the measured."}, "notes": ["BoltzTraP2 interpolated the bands from 853 irreducible k-points. The sums over the Fermi surface are at 300 K, without spin–orbit coupling. The plasma frequency is Drude's, unscreened. All electrons are taken to have one mean free path λ, which isn't calculated. Correlations that make electrons heavier are left out.", "In reality an actinide's 5f bands are much changed by spin–orbit coupling and by correlation, which are left out, so these figures are only a rough guide wherever those bands reach the Fermi level.", "These are the figures of the magnetic order that is given, and can change much with that order.", "The remaining notes are on the crystal's structure and ground state.", "A partly filled 5f shell has several states in r²SCAN, and a calculation can end in one that is up to 0.1 eV per atom above the lowest, with another gap and another ranking of the magnetic orders. In our tests, r²SCAN's volumes for metals with moments on uranium, plutonium or americium ran from 6% too small to 15% too large. An order of the 5f electrons can distort a crystal far more here than it really does: in our tests it strained a cubic one by 3.5%.", "The ground state's moments on neptunium are the spins alone, without the orbital moments that spin–orbit coupling brings. The real moments on neptunium, and their order, may be quite different, and in many such metals they vanish.", "DFT can miss strong correlation in the 5f bands of neptunium, so the real states at the Fermi level may be quite different.", "r²SCAN can give a metal moments that are too large, or that the real one lacks, and can choose the wrong order."], "structure": {"cell": {"a": 11.133, "b": 4.016, "c": 4.061, "beta": 108.41}, "sites": [["Np", "2a", 0, 0, 0], ["Fe", "4i", 0.2482, 0, 0.8008], ["Ge", "4i", 0.38, 0, 0.4134]], "relaxed_in": "r²SCAN", "starting_structure": "a calculated one from the Materials Project"}, "values": {"plasma_frequency_eV": 2.21, "rms_fermi_velocity_1e5_m_per_s": 2.46, "resistivity_times_mean_free_path_1e-16_ohm_m2": 27.2, "lowest_plasma_frequency_eV": 1.9, "highest_plasma_frequency_eV": 2.72, "resistivity_times_mean_free_path_along_best_axis_1e-16_ohm_m2": 18.4, "resistivity_times_mean_free_path_along_worst_axis_1e-16_ohm_m2": 37.7}, "ground_state": {"method": "r²SCAN", "program": "dft", "energy_above_hull_meV_per_atom": 0, "magnetic_order": "antiferromagnetic"}, "notes_on_the_results": {"notes": ["The plasma frequency is 2.72 eV at 5° from [10−1] and 1.90 across that direction, with a root mean square of 2.21. On their own k-mesh, these sums have 0.53 states per eV and atom at the Fermi level.", "The resistivity times λ is 18.4 × 10⁻¹⁶ Ω m² at 6° from [10−1], 33.7 along b and 37.7 at 24° from the normal to the ab plane, with a harmonic mean of 27.2.", "The remaining notes are on the crystal's structure and ground state.", "The crystal's relaxation began in space group I4/mmm with 5 atoms in the primitive cell, and didn't keep that symmetry."]}, "run_times": {"this_property": ["r²SCAN single point with band energies, 6 runs (10 atoms, 800 k-points, spin-polarised): from 86 s (bands at 427 k-points) to 2.1 min (bands at 320 k-points) on 16 vCPUs (AMD EPYC), summing to 11 min.", "BoltzTraP2, band interpolation and Boltzmann transport, 3 runs (10 atoms, 12 bands): from 5 s (134 irreducible k-points) to 6 s (853 irreducible k-points) on 4 vCPUs (AMD EPYC), summing to 16 s.", "Together these used 3.0 vCPU-hours."]}}